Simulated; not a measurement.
{"formula": "Mg4Ta2O9", "space_group": "P-3c1", "property": "point defect", "of": {"defect": "O vacancy", "site": ["O", "6f", 0.2885, 0, 0.25]}, "method": {"name": "r²SCAN supercell at one k-point, searched from several starting structures in PBEsol, corrected for its size, and set against HSE06's band edges, with the energies of the states that are stable or nearly so from a larger supercell of 270 atoms", "program": "VASP 6.6.1, with our DFT code for the band edges and the permittivity, and pydefect 0.10.1 for the correction", "known_error": "Seven anion vacancies' levels were 0.6 eV from measured ones on average; formation energies were 0.5 eV off for Schottky and Frenkel pairs, nearly all in halides, and a like calculation of neutral oxygen vacancies was 0.8 eV off; those tests had no larger supercell."}, "notes": ["An element's sites are numbered in the order in which the structure lists them. In such a compound of Ta, HSE06's gap may be too wide as well as too narrow, and the levels' depths err with it. The edges' error also passes into the formation energies of charged states, and of those with a shallow or localised carrier.", "The remaining notes are on the crystal's structure and ground state.", "In a wide-gap oxide of Ti, V, Nb, Ta, Mo or W, the gap in r²SCAN is typically 0 to 15% below the measured edge of absorption, by our tests."], "caution": "Some of these results are doubtful; see the notes after them.", "values": {"host_band_gap_eV": 5.95, "stable_charges": [2, 1, 0], "further_charges_may_be_stable": true, "transition_levels": [{"charges": "+2/+1", "above_valence_band_eV": 3.31, "below_conduction_band_eV": 2.65}, {"charges": "+1/0", "above_valence_band_eV": 3.91, "below_conduction_band_eV": 2.04}], "formation_energy_with_fermi_level_at_valence_band_top_eV": {"+2": -5.34, "+1": -2.04, "0": 1.87}, "formation_energy_with_fermi_level_in_mid_gap_eV": 0.61, "growth_for_these_energies": {"favours_the_defect": "most", "chemical_potentials_from_elements_at_0_K_eV": {"O": -4.54}, "in_equilibrium_with": ["elemental Ta", "solid MgO from the Materials Project"]}, "opposite_growth": {"chemical_potentials_from_elements_at_0_K_eV": {"O": -1.1}, "in_equilibrium_with": ["O₂ gas at 1000 K and 1 bar"], "adds_to_formation_energy_eV": 3.44}, "unpaired_electrons": {"+2": 0, "+1": 1, "0": 0}, "capture_of_a_carrier": {"charge_before": 1, "captures": "hole", "zero_phonon_line_eV": 3.31, "relaxation_energy_eV": 1.25, "mean_phonon_energy_meV": 57, "huang_rhys_factor": 21.9, "classical_barrier_to_nonradiative_capture_eV": 0.84, "emission_peak_if_radiative_eV": 2.05, "emission_width_at_300_K_eV": 0.7}}, "structure": {"cell": {"a": 5.156, "c": 14.03}, "sites": [["Mg", "4d", "1/3", "2/3", 0.0162], ["Mg", "4d", "1/3", "2/3", 0.3094], ["Ta", "4c", 0, 0, 0.1426], ["O", "6f", 0.2885, 0, 0.25], ["O", "12g", 0.0287, 0.3467, 0.9153]], "relaxed_in": "r²SCAN", "starting_structure": "a measured one from the Crystallography Open Database"}, "ground_state": {"method": "r²SCAN", "program": "our DFT code", "energy_above_hull_meV_per_atom": 0, "magnetic_order": "none"}, "notes_on_the_results": {"notes": ["Charges from +2 to 0 were calculated, in a supercell of 120 atoms whose images lie 10.3 Å apart. There, at one mean-value k-point, away from Γ, VASP relaxed 17 defect structures with PBEsol, and then, with r²SCAN, the best at each charge that the defect held. A relaxation stops, often at its first step in the second functional, once it is predicted to gain under 4 meV more in the first or 8 meV in the second, and that gain is counted. One that runs out of steps may have up to 50 meV left. The size correction (after Kumagai and Oba) uses a static permittivity of 11.4 to 12.9 by axis. Each of two sites of O had its own search through the charges. The numbers here are for the site O1, on which the defect costs least in r²SCAN, to within 0.1 eV, in mid-gap.", "Aligned by the mean electrostatic potential, HSE06's valence-band top lies 0.79 eV below r²SCAN's, and its conduction-band bottom 0.33 eV above r²SCAN's, whose gap is 4.83 eV with the supercell's settings. These values leave out spin–orbit coupling, which narrows the ground state's gap by 0.06 eV. Unless it is said below, a deep level stays put while those edges move, so its depth changes by that edge's shift.", "With r²SCAN, VASP also relaxed the states that are stable or nearly so in a larger supercell, of 270 atoms whose images lie 15.5 Å apart, and corrected them likewise. That changed their energies by −0.09 eV at +2, +0.02 eV at +1 and +0.03 eV at 0. The results include those changes, while the structures, the relaxation that follows a capture and any other state's energy are the first cell's. Counting from the valence-band top, the first cell alone gave (+2/+1) at 3.20 eV; (+1/0) at 3.90 eV. A still larger cell might move (+2/+1) by up to as much again, either way.", "At a charge of +2, its 2 nearest Mg (at first 2.02 Å away) move about 0.3 Å outwards, and its 2 nearest Ta (at first 2.12 Å away) move about 0.2 Å outwards. At a charge of +1, with one unpaired electron and 64% of the atoms' spin on two Ta and two O, its 2 nearest Mg (at first 2.02 Å away) move about 0.15 Å outwards, and its 2 nearest Ta (at first 2.12 Å away) move about 0.1 Å outwards. At a charge of 0, its 2 nearest Mg (at first 2.02 Å away) move by under 0.05 Å on average, and its 2 nearest Ta (at first 2.12 Å away) move by under 0.05 Å on average.", "At a charge of +1 the defect can capture a hole from the valence-band top, which frees 3.31 eV. The atoms then move, by 2.8 amu^½ Å in mass-weighted distance, and give 1.25 eV to phonons, so the emission peaks at 2.05 eV. Of that relaxation, 0.30 eV is the correction for the cell's size, mostly for the ions' polarisation beyond it. The motion and its forces are only those within the cell. By the forces that set off that motion, the phonons' mean energy is 57 meV, and so the Huang–Rhys factor is 22. That makes the band 0.63 eV wide at half its height in the cold, and 0.70 eV at 300 K. The two states' parabolas cross 0.84 eV up, which is the classical barrier to capture without light. Any error in HSE06's gap passes into these energies. Stiff modes rule the phonons' mean energy, so the Huang–Rhys factor is a lower bound. The hole is taken from its band's edge, though by this method it first traps itself in this crystal, by 0.86 eV, which would lower the zero-phonon line by as much. In our tests in GaN, this method's emission peaks were 0.15 to 0.9 eV too low.", "No run was made at a negative charge, since the search stops where PBEsol shows no level of the defect's own for more electrons, so such a state isn't ruled out.", "The levels on the other site are only for information, and are from r²SCAN's energies in the first supercell, counted from HSE06's valence-band top. On O2 it costs 0.24 eV more in mid-gap, and has (+2/+1) at 3.36 eV; (+1/0) at 4.36 eV; (0/−1) at 5.39 eV.", "O₂ is taken as no richer than at 1000 K and 1 bar, and all else is at 0 K. With the Fermi level less than 2.67 eV above the valence-band top its energy is below zero, so it would form until it had pushed the Fermi level back."]}, "run_times": {"this_property": ["Our DFT code, HSE06 single point with band energies (30 atoms, 36 k-points, bands at 3 k-points): 1.7 min on 16 vCPUs (AMD EPYC).", "Our DFT code, r²SCAN single point with band energies (30 atoms, 72 k-points, bands at 4 k-points): 19 s on 4 vCPUs (Intel Xeon 6975P-C).", "Our DFT code, r²SCAN DFPT Γ-point phonons, permittivity and Born charges with their ground state (30 atoms, 36 k-points, further k-points of its own for the field's response): 61 s on 16 vCPUs (AMD EPYC).", "pydefect, finite-size charge corrections, 23 runs: 2 to 4 s each on 4 vCPUs, summing to 64 s.", "Its runs, timed or not, include those on the perfect crystal, and any on an element, but not those behind its hull of competing phases."]}}